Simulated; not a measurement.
{"title": "Y dissolved in Ti₂N", "series": ["Guests in Ti₂N, on the Ti site", "Y in conducting nitrides, on a metal's site"], "method": "Plane-wave PAW DFT in our DFT code, in a neutral periodic cell of the ideal crystal, of fixed size, at 0 K, with no zero-point energy or spin–orbit coupling. The learned potential PET-MAD-S 1.6 proposed starting structures, and gives none of the values. r²SCAN relaxed them with quicker settings: a 2×2×2 k-mesh, a smearing of 0.2 eV, coarser grids, larger cores for a host's late metals, and plane waves that fade out around 390 eV. r²SCAN's energies are single points at those structures, on a 6×6×6 mesh (interpolated from a coarser one) with that cutoff at 510 eV and a search for lower electronic and magnetic states, and are extrapolated from a smearing of 0.1 eV to none. PBEsol, RPBE and optB86b-vdW gave single points on the coarse mesh, with spin only where r²SCAN has moments and with those structures stretched to each one's own lattice, and take r²SCAN's correction for the mesh.", "definitions": "A solution energy is that of putting one guest atom in the crystal, and is positive where that costs energy. The guest comes from hexagonal close-packed Y. A removed host atom goes to a reservoir at either of two limits. Each is where the host meets that pure element (hexagonal close-packed Ti; N₂ gas) or, if that comes first, where the other element's vacancies cost nothing. Each method has its own limits, which are named as in r²SCAN. These are outer bounds, which ignore antisites, the host's other compounds and any that the guest would form. A relaxation volume is by how much the defect would swell the crystal at a fixed shape (which the bulk modulus also assumes), from the cell's pressure. The strain energy is roughly what that swelling would take off the solution energy, and hasn't been taken off. A route's highest saddle includes the making of any vacancy, and so is its activation energy in equilibrium, along its easiest direction. Routes and sites that aren't listed aren't compared, and may be lower.", "known_errors": "These solution energies haven't been checked against measurements. In compounds, activation energies were on average 51% off the measured ones, and 9 of 10 were too high. That misses our mark for the values. In tests, a final mesh 1.6 times as dense moved 9 solution energies by 0.03 eV on average (0.9% of their size, and 0.06 eV at most). Cells of twice the size moved 15 solution energies by 0.05 eV on average (1.4% of their size, and 0.19 eV at most). VASP in our DFT code's place moved 9 solution energies by 0.01 eV on average (0.3% of their size, and 0.03 eV at most).", "host": {"name": "Ti₂N", "structure": "anti-rutile", "space_group": "P4_2/mnm (136)", "r²SCAN lattice constants, Å": [4.935, 4.935, 3.023], "r²SCAN bulk modulus, GPa": 217, "supercell": "96 sites, at least 11.57 Å from their images", "formation energy, eV per atom": {"r²SCAN": -1.47, "PBEsol": -1.47, "RPBE": -1.18, "optB86b-vdW": -1.45}, "r²SCAN chemical potentials, in eV from the pure elements'": {"Ti-rich": {"Ti": 0.0, "N": -4.4}, "N-rich": {"Ti": -2.2, "N": 0.0}}}, "sites": {"on the Ti site": {"solution energy, eV": {"against pure Ti": {"r²SCAN": 2.02, "PBEsol": 1.99, "RPBE": 1.86, "optB86b-vdW": 1.88}, "Ti-rich": {"r²SCAN": 2.02, "PBEsol": 1.99, "RPBE": 1.86, "optB86b-vdW": 1.88}, "N-rich": {"r²SCAN": -0.19, "PBEsol": -0.22, "RPBE": 0.08, "optB86b-vdW": -0.3}}, "agreement": "r²SCAN, PBEsol, RPBE and optB86b-vdW put its value against pure Ti from 1.86 to 2.02 eV, a spread of 8% of r²SCAN's value.", "in r²SCAN": {"guest's nearest atoms' distances, Å": {"N": [2.21, 2.24, 2.24]}, "guest's moment, μB": 0.0, "relaxation volume, Å³": 10.4, "those distances in the perfect crystal, Å": {"N": [2.07, 2.07, 2.07]}, "guest's distance from the site, Å": 0.06, "largest move of a host atom, Å": 0.2, "strain energy of the fixed cell, eV": 0.06, "atoms around the guest (x y z from it, Å)": "N -1.57 -1.57 0.00; N 1.11 1.11 1.60; N 1.11 1.11 -1.60; Ti 2.08 2.08 0.00; Ti -2.52 -0.50 1.52; Ti -0.50 -2.52 1.52; Ti -0.50 -2.52 -1.52; Ti -2.52 -0.50 -1.52; Ti 2.56 -0.37 1.54; Ti 2.56 -0.38 -1.54; Ti -0.38 2.56 1.54; Ti -0.38 2.56 -1.54; Ti 0.05 0.05 3.06; Ti 0.05 0.05 -3.06"}}}, "compared": {"Ti-rich": {"each route's highest saddle over the guest on its lowest site, eV": {"by Ti vacancies": {"r²SCAN": 5.96, "PBEsol": 6.15, "RPBE": 5.42, "optB86b-vdW": 5.91}}}, "N-rich": {"each route's highest saddle over the guest on its lowest site, eV": {"by Ti vacancies": {"r²SCAN": 3.76, "PBEsol": 3.94, "RPBE": 3.65, "optB86b-vdW": 3.74}}}}, "run_times": ["r²SCAN relaxation of the perfect supercell, in our DFT code (96 atoms): 59 s on 16 vCPUs (AMD EPYC).", "r²SCAN single points at the full cutoff, on the fine mesh with a search for lower electronic states, and on the coarse mesh, in our DFT code (96 atoms): 1,086 s on 16 vCPUs (Intel Xeon).", "single points in PBEsol, RPBE, optB86b-vdW, in our DFT code (96 atoms): 85 s on 8 vCPUs (AMD EPYC).", "relaxations of a reference crystal or molecule in each functional, in our DFT code, 8 runs (2 to 6 atoms): 7 to 43 s each on 8 vCPUs (AMD EPYC).", "a search for single sites' forms with the learned potential PET-MAD-S 1.6, which only proposes structures (96 atoms): 141 s on 4 vCPUs (AMD EPYC).", "r²SCAN relaxations of one site, in our DFT code (96 atoms): 104 s on 8 vCPUs (Intel Xeon Platinum 8488C).", "r²SCAN single points at the full cutoff, on the fine mesh with a search for lower electronic states, and on the coarse mesh, in our DFT code (96 atoms): 30 s on one H100.", "single points in PBEsol, RPBE, optB86b-vdW, in our DFT code (96 atoms): 10 s on one H100."]}